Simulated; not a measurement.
{"formula": "MnO", "space_group": "Fm-3m", "property": "the electronic and static permittivities, Born charges and optical vibrations at Γ", "method": {"name": "the dielectric response, starting from the crystal as relaxed in r²SCAN+D4", "program": "our DFT code", "run_in": "r²SCAN+D4, with HSE06's ε∞", "as_run": ["Our DFT code calculated the vibrations at Γ and the Born charges in r²SCAN+D4, from the forces and the Berry phases with atoms moved, for the relaxed crystal, in its magnetic order and averaged over that order's domains. Perturbation theory here doesn't take that functional with spin, so the electronic permittivity is HSE06's, on the same structure. In our tests HSE06's electronic permittivity was 5% below the measured one in MnO, and 7 to 25% below PBEsol+U's in four oxides."], "by_quantity": ["birefringence: HSE06, on the structure from r²SCAN+D4, of the electrons alone, at long wavelengths; in size", "electronic permittivity: HSE06, on the structure from r²SCAN+D4", "refractive index: HSE06, on the structure from r²SCAN+D4, of the electrons alone, at long wavelengths"], "in_general": "Perturbation theory gives the electronic permittivity and, except in most magnets, the Born charges. Where it can't take the ground state's functional, another stands in. Harmonic vibrations give the ions' part. Against measurements, r²SCAN's electronic permittivity was typically 5% off (HSE06's 2%), at worst 31% high or 66% low, and the top frequency 3%. Across 120 crystals, r²SCAN's static permittivity was typically 4% off below 20, and 21% above. Our DFT code gives the electrons' response and force constants. A repeat uses VASP. Our own scripts take slopes where runs give only forces or Berry phases, impose symmetry and sum rules, find the modes, and apply Gonze and Lee's formulas."}, "notes": ["Our DFT code calculated the vibrations at Γ and the Born charges in r²SCAN+D4, from the forces and the Berry phases with atoms moved, for the relaxed crystal, in its magnetic order and averaged over that order's domains. Perturbation theory here doesn't take that functional with spin, so the electronic permittivity is HSE06's, on the same structure. In our tests HSE06's electronic permittivity was 5% below the measured one in MnO, and 7 to 25% below PBEsol+U's in four oxides."], "values": {"electronic_permittivity": "4.64 (in HSE06, on the structure from r²SCAN+D4)", "static_permittivity": 24.7, "refractive_index": "2.153 (in HSE06, on the structure from r²SCAN+D4)", "birefringence": "0 (in HSE06, on the structure from r²SCAN+D4)", "lowest_optical_vibration_at_Γ_in_cm⁻¹": "239 (in r²SCAN+D4)", "highest_vibration_at_Γ_without_the_longitudinal_shift_in_cm⁻¹": "239 (in r²SCAN+D4)", "highest_vibration_at_Γ_with_the_longitudinal_shift_in_cm⁻¹": 552}, "structure": {"cell": {"a": 4.403}, "sites": [["Mn", "4a", 0, 0, 0], ["O", "4b", 0.5, 0.5, 0.5]], "relaxed_in": "r²SCAN+D4", "starting_structure": "a measured one from the Crystallography Open Database"}, "notes_on_the_results": {"notes": ["Electronic permittivity ε∞, with the ions held: 4.64. Well below the gap and above the vibrations, the mean gives a refractive index of 2.153.", "Born charges in e, as means over directions: Mn +2.48, O −2.48.", "Static permittivity, with the ions free and the cell held: 24.7. The ions' part comes from the vibration at 239 cm⁻¹, whose kinetic energy is 77% O and 23% Mn.", "Optical vibrations at Γ, without the longitudinal shift, in cm⁻¹: 239* (×3). Those marked * are infrared-active. With the field that a long polar wave brings, the highest frequency in any direction is 552 cm⁻¹.", "For comparison, the crystal was relaxed again and calculated wholly in PBEsol, with a U of 3.9 eV on Mn, without dispersion forces. Its volume there is 3.0% larger. That gives a mean electronic permittivity of 5.21 and a static one of 22.0, with the lowest vibration at 250 cm⁻¹."]}, "run_times": {"this_calculation": ["Our DFT code, r²SCAN+D4 finite-difference Γ-point phonons with their ground state (4 atoms, 432 k-points, spin-polarised): 20 s on 16 vCPUs (AMD EPYC).", "Our DFT code, r²SCAN+D4 single point with Berry-phase polarisation, 3 runs (4 atoms, 9×9×9 k-mesh, spin-polarised): 40 s to 2.0 min each on 4 vCPUs (Intel Xeon), summing to 4.6 min.", "Our DFT code, HSE06 single point (4 atoms, 108 k-points, spin-polarised): 34 s on 16 vCPUs (Intel Xeon).", "Our DFT code, HSE06 DFPT permittivity and Born charges with their ground state (4 atoms, 108 k-points, 144-point k-mesh for the field's response in a reduced basis, 48-point k-mesh for the exact exchange in that response, spin-polarised): 2.5 min on 16 vCPUs (Intel Xeon).", "Our DFT code, PBEsol+U single point, 2 runs (4 atoms, spin-polarised): 1 s (196 k-points) and 7 s (864 k-points) on 4 vCPUs (Intel Xeon).", "Our DFT code, PBEsol+U relaxation (4 atoms, 196 k-points, spin-polarised, 5 steps): 4 s on 4 vCPUs (Intel Xeon).", "Our DFT code, PBEsol+U single point with band energies, 2 runs (4 atoms, 864 k-points, spin-polarised): 2 s (bands at 18 k-points) and 4 s (bands at 150 k-points) on 4 vCPUs (Intel Xeon).", "Our DFT code, PBEsol+U DFPT Γ-point phonons, permittivity and Born charges with their ground state (4 atoms, 432 k-points, 576-point k-mesh for the field's response in a reduced basis, spin-polarised): 1.9 min on 4 vCPUs (AMD EPYC).", "Together these used 82 vCPU-minutes."]}}